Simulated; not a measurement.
{"formula": "CaCr3O(PO4)3", "space_group": "P2_1/m", "property": "band gap", "method": {"name": "HSE06, without phonons or spin–orbit coupling", "program": "dft", "known_error": "In our tests on 44 magnetic insulators of 3d metals, HSE06 missed the measured gap, mostly an edge of absorption, by 0.7 eV on average, and was usually too wide."}, "notes": ["Excitations within a partly filled d shell can absorb light far below this gap.", "Coordinates of k are in the reciprocal axes of the conventional cell.", "The remaining notes are on the crystal's structure and ground state.", "r²SCAN+U can choose the wrong magnetic order, or give one to a crystal that really has none."], "caution": "The crystal's structure or ground state is in some doubt; see the notes after the results.", "structure": {"cell": {"a": 7.403, "b": 6.284, "c": 10.218, "beta": 100.57}, "sites": [["Ca", "2e", 0.333, 0.25, 0.8008], ["Cr", "2a", 0, 0, 0], ["Cr", "2e", 0.3595, 0.25, 0.1991], ["Cr", "2e", 0.7713, 0.25, 0.4394], ["P", "2e", 0.2095, 0.25, 0.4829], ["P", "2e", 0.6851, 0.25, 0.1114], ["P", "2e", 0.7397, 0.25, 0.7645], ["O", "2e", 0.0125, 0.25, 0.404], ["O", "2e", 0.1201, 0.25, 0.098], ["O", "2e", 0.3439, 0.25, 0.387], ["O", "2e", 0.4878, 0.25, 0.0327], ["O", "2e", 0.6442, 0.25, 0.2556], ["O", "2e", 0.8008, 0.25, 0.6314], ["O", "2e", 0.9182, 0.25, 0.8746], ["O", "4f", 0.2097, 0.5461, 0.9069], ["O", "4f", 0.248, 0.0599, 0.5805], ["O", "4f", 0.3807, 0.5613, 0.2111]], "relaxed_in": "r²SCAN+U (U = 1 eV on Cr)", "starting_structure": "a calculated one from the Materials Project"}, "values": {"band_gap_eV": 2.97, "gap_type": "direct", "valence_top_at": "zone-boundary point k = (0, 0, 0.5)", "conduction_bottom_at": "zone-boundary point k = (0, 0, 0.5)", "least_direct_gap_eV": 2.97, "sizes_of_the_largest_moments_within_atomic_spheres_μB": {"Cr": 2.48}}, "ground_state": {"method": "r²SCAN+U", "program": "dft", "energy_above_hull_meV_per_atom": 21, "band_gap_eV": 1.43, "magnetic_order": "ferrimagnetic", "kind_of_order_is_decided_in_this_method": false}, "notes_on_the_results": {"notes": ["Both edges belong to the majority spin.", "The remaining notes are on the crystal's structure and ground state.", "The magnetic order is undecided, since the lowest states are too close to rank with confidence.", "The gap depends on the order: in r²SCAN+U and on the same k-points, another state, with opposed spins and no net moment, has a gap that is 0.51 eV wider."]}, "run_times": {"this_property": ["HSE06 single point with band energies (40 atoms, 18 k-points, bands at 7 k-points, spin-polarised): 2.3 min on 16 vCPUs (AMD EPYC)."]}}